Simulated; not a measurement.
{"formula": "Mg9In4", "space_group": "I4/m", "property": "electric field gradients and quadrupole couplings", "method": {"name": "r²SCAN", "program": "dft", "known_error": "In our tests on 74 crystals, 83 quadrupole couplings of various elements lay typically 10% from the measured ones, and within 25% four times in five, though small ones can be far off."}, "notes": ["The gradients are for atoms at rest. Vzz is the tensor's principal value of largest size. A coupling is the size of eQVzz/h, for the isotope's tabulated quadrupole moment Q (Stone, IAEA, INDC(NDS)-0833, 2021). A site's number counts its element's sites in the structure's order.", "Spin–orbit coupling is left out, which can move the gradients at and beside In. In our tests it moved some heavy elements' by next to nothing, and Bi's in Bi₂Se₃ by over half."], "caution": "Some of these results are doubtful; see the notes after them.", "values": {"sites": {"Mg1": {"Vzz_1e21_V_per_m2": -0.15, "asymmetry": 0.0, "isotope": "25Mg", "quadrupole_coupling_size_MHz": 0.709, "highest_NQR_line_MHz": 0.213}, "Mg2": {"Vzz_1e21_V_per_m2": 0.1, "asymmetry": 0.03, "isotope": "25Mg", "quadrupole_coupling_size_MHz": 0.461, "highest_NQR_line_MHz": 0.138}, "Mg3": {"Vzz_1e21_V_per_m2": -0.11, "asymmetry": 0.33, "isotope": "25Mg", "quadrupole_coupling_size_MHz": 0.516, "highest_NQR_line_MHz": 0.152}, "In": {"Vzz_1e21_V_per_m2": 3.93, "asymmetry": 0.77, "Vzz_axis": "at right angles to c", "isotope": "115In", "quadrupole_coupling_size_MHz": 73.4, "highest_NQR_line_MHz": 11.6}}}, "structure": {"cell": {"a": 11.391, "c": 4.501}, "sites": [["Mg", "2a", 0, 0, 0], ["Mg", "8h", 0.0829, 0.3853, 0], ["Mg", "8h", 0.3098, 0.5509, 0], ["In", "8h", 0.1429, 0.7682, 0]], "relaxed_in": "r²SCAN", "starting_structure": "a guess, made by putting other elements into another crystal's structure, and relaxing or resizing it with learned potentials"}, "ground_state": {"method": "r²SCAN", "program": "dft", "energy_above_hull_meV_per_atom": 21, "magnetic_order": "none"}, "notes_on_the_results": {"notes": ["By Löwdin's projections, In's p orbital along the axis of Vzz holds 0.99 electrons, and the two across it 1.14 each on average. These counts move charge from anions to cations, so they compare only between sites with like neighbours, and to about 0.03 electron. In our tests an imbalance of under 0.2 electron followed the gradient poorly.", "At Mg1, Mg2 and Mg3, a coarser mesh of k-points may change the gradient by up to a quarter, or by 0.04 × 10²¹ V/m² where it is small."]}, "run_times": {"this_property": ["r²SCAN single point with electric field gradients, 2 runs (13 atoms): 7 s (324 k-points) and 13 s (648 k-points) on 16 vCPUs (AMD EPYC).", "r²SCAN single point (13 atoms, 324 k-points): 11 s on 16 vCPUs (AMD EPYC).", "Together these used 8.3 vCPU-minutes."]}}